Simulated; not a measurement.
{"formula": "La3BeTiS7", "space_group": "P6_3", "property": "magnetic ordering temperature, exchange couplings and magnons", "method": {"name": "r²SCAN linear response, with a classical Monte Carlo", "program": "The DFT code and UppASD 6.0.2"}, "notes": ["These values belong to the calculated collinear order, which may well not be the real one, and another order would have others.", "The spins are turned slightly, with all the electrons free to relax, and the energy is mapped on E = −Σ J e·e over pairs of unit vectors, so a positive J favours parallel spins.", "The Curie–Weiss temperature is much rougher than an ordering temperature, and can have the wrong sign where couplings compete.", "A coupling's neighbours are the number of such pairs that an atom of its first site has, on average.", "With the same couplings, quantum spins S would have mean-field and Curie–Weiss temperatures (S + 1)/S times as large as these classical ones.", "The remaining notes are on the crystal's structure and ground state.", "r²SCAN can choose the wrong magnetic order, or give one to a crystal that really has none."], "caution": "Some of these results are doubtful; see the notes after them.", "structure": {"cell": {"a": 10.312, "c": 5.852}, "sites": [["La", "6c", 0.1368, 0.3916, 0], ["Be", "2b", "1/3", "2/3", 0.4119], ["Ti", "2a", 0, 0, 0.2741], ["S", "2b", "1/3", "2/3", 0.7673], ["S", "6c", 0.0771, 0.2232, 0.527], ["S", "6c", 0.115, 0.597, 0.2834]], "relaxed_in": "r²SCAN", "starting_structure": "a calculated one from the Materials Project"}, "values": {"neel_temperature_K": null, "mean_field_temperature_K": 289, "curie_weiss_temperature_K": -126, "model_keeps_the_order": true, "magnon_bandwidth_meV": 395, "fastest_magnon_speed_km_per_s": 160, "mean_spins_with_what_they_induce_μB": {"Ti": 0.48}, "chief_couplings": [{"pair": "Ti–Ti", "distance_Å": 2.93, "neighbours": 2, "spins": "opposed", "J_meV": -27.2}, {"pair": "Ti–Ti", "distance_Å": 5.85, "neighbours": 2, "spins": "parallel", "J_meV": 10.5}, {"pair": "Ti–Ti", "distance_Å": 8.78, "neighbours": 2, "spins": "opposed", "J_meV": 0.42}]}, "ground_state": {"method": "r²SCAN", "program": "dft", "energy_above_hull_meV_per_atom": 33, "magnetic_order": "antiferromagnetic", "kind_of_order_is_decided_in_this_method": false}, "notes_on_the_results": {"notes": ["In this calculation it is an insulator, with a gap of 0.30 eV. That is judged on a k-mesh, between whose points so narrow a gap may close.", "All of one atom's couplings add up to: Ti +74.7 meV. In such a sum each counts as positive where it favours this order. The model fades them out between 7 and 14 Å, and each sum is of the faded ones, though the chief couplings are given whole. In the model, parallel spins lie 54 meV per spin above this order, with the structure held.", "In the model this order is stable against every small turn, so no spiral, canting or other order lies lower.", "In a classical Monte Carlo (UppASD) it orders at 11 K, against 289 K in mean field. Its couplings of over a twentieth of the strongest join the spins only into chains. The Monte Carlo's figure then rests on what little holds the order together, and on the shape of the sample that was simulated, so it isn't given as a value. Whether and where the real crystal orders would also depend on quantum fluctuations and on the anisotropy, which is left out.", "The magnons are from linear spin-wave theory without anisotropy. The long waves' speed in the slowest direction couldn't be settled. The highest magnons lie above this calculation's gap of about 0.30 eV, though the theory assumes that they lie far below the electrons' own excitations. So their bandwidth may be far too high.", "The response is on a k-mesh of 30 points, with a smearing of 0.05 eV.", "The remaining notes are on the crystal's structure and ground state.", "The magnetic order is undecided, since the states that were compared may fill their orbitals differently.", "In its magnetic order, a distortion shifts atoms by up to 0.01 Å, which is averaged out in the structure that is given.", "Calculated moments can open a gap as narrow as this crystal's in one that is really a metal, as r²SCAN's do in TaSe₂, though a real gap may also be wider."]}, "run_times": {"this_property": ["r²SCAN single point (48 atoms, 18 k-points, spin-polarised, light settings): 32 s on 16 vCPUs (AMD EPYC).", "r²SCAN single point with exchange couplings (48 atoms, 30 k-points, spin-polarised): 7.7 min on 16 vCPUs (Intel Xeon).", "UppASD, classical Heisenberg Monte Carlo temperature scan with the model's ground state and spin waves (4 spins and 100 couplings per cell, supercells of some thousands of spins): 2.0 min on 2 vCPUs (AMD EPYC).", "Together these used 2.3 vCPU-hours."]}}